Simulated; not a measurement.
{"formula": "SnS2", "space_group": "Fd-3m", "property": "point defect", "of": {"defect": "Al on Sn's site"}, "method": {"name": "HSE06 supercell at one k-point, with the atoms held where r²SCAN left them after a search in PBEsol, and corrected for its size", "program": "VASP 6.6.1, with our DFT code for the band gap and the permittivities, and pydefect 0.10.1 for the correction", "known_error": "Only two deep acceptors' levels were checked, which were 0.06 and 0.13 eV deeper than measured; it binds localised holes less deeply than our study in r²SCAN, by up to 2 eV in the widest gaps."}, "notes": ["Charges from +1 to −1 were calculated, in a supercell of 48 atoms whose images lie 10.4 Å apart. There, at one mean-value k-point, away from Γ, VASP relaxed eleven defect structures with PBEsol, and then, with r²SCAN, the best at each charge that the defect held. A relaxation stops, often at its first step in the second functional, once it is predicted to gain under 4 meV more in the first or 8 meV in the second, and that gain is counted. One that runs out of steps may have up to 50 meV left. The size correction (after Kumagai and Oba) uses a static permittivity of 12.6.", "VASP then ran HSE06 on three of the defect's structures and on the perfect cell, with the atoms held. Those are the states that were stable in r²SCAN or might become so, and the hybrid hasn't tested any other charge. The valence-band top is the perfect cell's highest level, moved by r²SCAN's step from its k-point to the true top, and the gap of 2.1 eV is HSE06's by our DFT code. These values leave out spin–orbit coupling, which hardly changes the ground state's gap.", "This Al has no valence electron left to give once the defect's charge is −1, so at +1 the further holes are on the host's atoms. Only the nearest neighbours are listed, so longer bonds may be left out.", "The remaining notes are on the crystal's structure and ground state.", "The gap in r²SCAN is typically 20 to 30% too narrow, by our tests."], "caution": "Some of these results are doubtful; see the notes after them.", "structure": {"origin_choice": 2, "cell": {"a": 10.44}, "sites": [["Sn", "16c", 0, 0, 0], ["S", "32e", 0.2469, 0.2469, 0.2469]], "relaxed_in": "r²SCAN", "starting_structure": "a calculated one from the Materials Project"}, "values": {"host_band_gap_eV": 2.08, "stable_charges": [1, -1], "transition_levels": [{"charges": "+1/-1", "above_valence_band_eV": 0.71, "below_conduction_band_eV": 1.37}]}, "ground_state": {"method": "r²SCAN", "program": "our DFT code", "energy_above_hull_meV_per_atom": 0, "magnetic_order": "none"}, "notes_on_the_results": {"notes": ["As the Fermi level rises through the gap, the defect's charge goes from +1 to −1. (+1/−1) lies 0.71 eV above the valence-band top and 1.37 eV below the conduction-band bottom. It takes more than one electron at once (negative U), and there the charge 0 lies 0.18 eV higher.", "Counting from the valence-band top, the study from r²SCAN's energies, in the same gap, has (+1/0) unsettled at 0.49 eV; (0/−1) at 0.71 eV. That study's energy at a charge of 0 isn't plain r²SCAN's, whose self-interaction tends to spread a carrier. The trapped hole's energy is taken from its orbital, as calculated in the same structure without that carrier.", "At a charge of −1, it has 6 S at 2.47 Å, where Sn had 6 S at 2.58 Å. At a charge of +1, it has 6 S at 2.30 to 2.55 Å, where Sn had 6 S at 2.58 Å, and lies 0.5 Å off the site, and 2 S atoms have moved 0.7 Å towards the defect's site, and two S have formed a bond of 2.17 Å.", "With self-interaction taken out, the study in r²SCAN traps a hole 0.71 eV from the valence-band top, at a charge of 0. Methods can differ by half an eV or more on such a carrier, even on one structure.", "Another form of this crystal is 4 meV per atom lower, so this one may be unstable to a distortion that this supercell can't hold."]}, "run_times": {"this_property": ["Our DFT code, HSE06 single point (12 atoms, 3×3×3 k-mesh): 15 s on 16 vCPUs (AMD EPYC).", "Our DFT code, HSE06 single point with band energies (12 atoms, 3×3×3 k-mesh, bands at 1 k-point): 16 s on 16 vCPUs (AMD EPYC).", "Our DFT code, r²SCAN single point with band energies (12 atoms, 4×4×4 k-mesh, bands at 4 k-points): 7 s on 4 vCPUs (Intel Xeon 6975P-C).", "Our DFT code, r²SCAN DFPT Γ-point phonons, permittivity and Born charges with their ground state (12 atoms, 4×4×4 k-mesh, further k-points of its own for the field's response): 62 s on 4 vCPUs (Intel Xeon 6975P-C).", "pydefect, finite-size charge corrections, 18 runs: 2 to 4 s each on 4 vCPUs, summing to 43 s.", "Its runs, timed or not, include those on the perfect crystal, and the semilocal search for the defect's structures."]}}